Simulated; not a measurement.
{"material": "amorphous Ge₂₆As₁₇Sb₁₃Se₄₄", "nominal_atomic_percent": {"As": 17.0, "Ge": 26.0, "Sb": 13.0, "Se": 44.0}, "how_its_cells_were_made": "A learned potential (a NEP) cooled 6 melts of about 100 atoms (starting temperature 1200 K) at 0.7 K/ps, under 0.3 GPa, and another, PET-MAD, annealed them. VASP, in r²SCAN+rVV10 without spin, then relaxed each glass's atoms and volume at 0 K. The melts were cooled under a load, which was chosen to bring six trial glasses near their measured densities. So fast a quench leaves more disorder than a real glass has, and the composition may really crystallise or unmix.", "cell": "Number 3 of 6. One cell's values scatter about the glass's.", "atoms_in_the_cell": {"As": 17, "Ge": 26, "Sb": 13, "Se": 44}, "structure": {"method": "A learned potential's quench, last relaxed in r²SCAN+rVV10 by our DFT code.", "cubic_cell_side_angstrom": 14.161, "positions_angstrom": {"As": [[6.91, 7.68, 4.39], [7.95, 6.86, 0.84], [11.39, 1.58, 11.54], [11.8, 10.84, 1.17], [8.54, 2.72, 6.61], [11.49, 0.98, 5.46], [2.37, 8.85, 2.99], [9.82, 9.2, 4.22], [10.49, 8.2, 13.48], [3.95, 12.83, 2.94], [9.21, 1.34, 4.63], [12.96, 4.1, 5.2], [5.84, 11.0, 2.81], [13.22, 9.67, 2.73], [1.54, 10.59, 0.21], [1.21, 5.22, 7.68], [1.17, 11.0, 2.61]], "Ge": [[13.21, 4.01, 7.69], [6.31, 6.21, 6.27], [4.8, 2.07, 2.78], [8.37, 4.79, 13.64], [9.5, 8.16, 7.65], [11.51, 4.22, 11.39], [13.54, 1.65, 0.64], [2.02, 7.84, 12.25], [8.74, 10.06, 6.25], [9.7, 5.73, 2.18], [3.61, 11.78, 9.81], [13.41, 10.67, 13.55], [8.49, 10.49, 2.45], [4.25, 5.21, 14.15], [9.19, 10.31, 14.14], [11.61, 12.96, 2.37], [3.59, 1.54, 4.84], [6.36, 2.16, 11.75], [11.34, 5.86, 4.89], [6.44, 3.76, 5.69], [1.6, 3.55, 2.81], [11.93, 10.46, 4.7], [12.23, 12.92, 4.76], [4.0, 4.71, 11.58], [5.89, 12.19, 13.18], [5.42, 9.56, 4.75]], "Sb": [[0.42, 5.89, 11.14], [4.49, 9.17, 1.29], [5.07, 8.44, 9.05], [1.56, 13.08, 13.28], [0.2, 12.45, 6.4], [9.6, 0.76, 13.34], [7.63, 12.3, 11.07], [11.56, 0.7, 8.18], [7.76, 13.45, 5.58], [5.61, 6.63, 2.26], [8.78, 7.85, 11.38], [0.48, 6.26, 5.3], [3.88, 0.96, 9.55]], "Se": [[9.15, 12.86, 2.65], [9.16, 5.02, 4.41], [3.11, 9.44, 5.21], [9.54, 12.16, 7.0], [5.81, 3.81, 10.16], [13.91, 1.79, 8.22], [6.39, 10.38, 6.78], [6.58, 3.51, 3.27], [7.45, 0.89, 7.67], [4.43, 0.86, 12.15], [13.61, 1.91, 12.45], [10.32, 4.05, 0.59], [6.79, 3.01, 13.93], [4.05, 13.43, 5.28], [13.52, 12.47, 12.05], [8.22, 0.9, 10.88], [11.36, 1.03, 1.43], [2.52, 5.4, 3.89], [13.81, 3.87, 1.55], [4.33, 2.97, 6.57], [4.08, 10.97, 11.96], [8.96, 5.02, 11.35], [2.0, 3.91, 10.57], [2.92, 9.86, 8.63], [0.66, 7.19, 8.88], [3.24, 2.93, 1.13], [9.91, 12.28, 12.62], [12.61, 8.72, 12.39], [1.27, 1.83, 4.44], [13.7, 9.95, 6.3], [12.74, 12.58, 8.43], [4.3, 7.12, 11.36], [11.76, 6.78, 2.7], [2.35, 6.7, 0.27], [10.54, 8.71, 9.73], [5.72, 0.07, 2.0], [5.42, 13.07, 8.92], [11.18, 4.34, 8.87], [0.78, 14.11, 1.44], [4.27, 6.55, 7.49], [7.07, 9.91, 12.93], [7.9, 6.45, 8.09], [11.56, 7.31, 6.74], [1.9, 13.43, 9.66]]}}, "density": {"method": "The volume that VASP's r²SCAN+rVV10 gave after the learned potential's quench.", "known_error": "It was about 4% under the measured density in 32 chalcogenide glasses and films.", "g_per_cm3": 4.81}, "thermal_conductivity": {"method": "Calculated by the harmonic theory of Allen and Feldman, in r²SCAN+rVV10 without spin, by our plane-wave PAW DFT code. That relaxed the cell's atoms again at its volume, to 0.003 eV/Å, and found its force constants by perturbation theory, at 300 eV and Γ. They were interpolated to 4×4×4 wavevectors, with the long-ranged forces of the Born charges. A mode's diffusivity sums its couplings to the others by the heat flux, and we gave that sum's delta function a Gaussian's standard deviation of 0.4 meV, which is four spacings of the lower half of the modes. The modes have Bose–Einstein statistics, and the structure is frozen at every temperature. Anharmonicity, the long free paths of sound waves, any electrons' heat and a film's interfaces are left out.", "known_error": "It usually reads low, and it failed its check on changes. For about 35 chalcogenide glasses and films at room temperature, it gave a median of about 0.75 of the measured value, and 0.6 to 1.15 for eight in ten. Most bulk selenides read about 0.7, as did Ge₂Sb₂Te₅, the best-measured film, while one laboratory's films and two Te-rich glasses mostly read high. It followed the changes among bulk Ge–Ga–Se glasses, but among like tellurides it did worse than assuming none. Other temperatures are unchecked, and many such glasses soften or crystallise below 600 K.", "at_300_k_w_per_m_k": 0.155, "along_x_y_and_z_at_300_k_w_per_m_k": [0.149, 0.17, 0.146], "by_temperature_w_per_m_k": {"100 K": 0.14, "150 K": 0.148, "200 K": 0.152, "250 K": 0.154, "300 K": 0.155, "400 K": 0.156, "500 K": 0.157, "600 K": 0.157}}, "dielectric_response": {"method": "Perturbation theory in r²SCAN+rVV10 by our DFT code, on one shifted k-point, with the ions' part from the harmonic modes at Γ. One soft mode can dominate that part in a cell.", "known_error": "These weren't checked against measurements, and defect levels in a quenched cell's gap can inflate them. In 99 chalcogenide cells the electronic constant was a median 6% above that of a method in VASP, and the static one 9%. In this cell, the program warned that the k-points may be too few for this response.", "electronic_dielectric_constant": 11.2, "static_dielectric_constant": 18.8, "mean_born_charges_e": {"As": -0.28, "Ge": 2.05, "Sb": 2.16, "Se": -1.74}}, "run_times": ["r²SCAN+rVV10 relaxation, perturbation theory with a field and Allen–Feldman sums in our DFT code (100 atoms): 1,053 s on 16 vCPUs (AMD EPYC)."]}